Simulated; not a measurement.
{"formula": "Ca2Bi2Se5", "space_group": "P-3m1", "property": "point defect", "of": {"defect": "Pb on Bi's site"}, "method": {"name": "r²SCAN+rVV10 supercell at one k-point, searched from several starting structures in PBEsol, corrected for its size, and set against HSE06's band edges", "program": "VASP 6.6.1, with our DFT code for the band edges and the permittivity, and pydefect 0.10.1 for the correction", "known_error": "Twenty-four acceptors' levels were 0.26 eV from measured ones on average, and mostly too deep; formation energies were 0.5 eV off for Schottky and Frenkel pairs, nearly all in halides, and a like calculation of neutral oxygen vacancies was 0.8 eV off."}, "notes": ["Charges from +1 to −1 were calculated, in a supercell of 63 atoms whose images lie 11.0 Å apart. There, at one mean-value k-point, away from Γ, VASP relaxed nine defect structures with PBEsol, and then, with r²SCAN+rVV10, the best at each charge that the defect held. A relaxation stops, often at its first step in the second functional, once it is predicted to gain under 4 meV more in the first or 8 meV in the second, and that gain is counted. One that runs out of steps may have up to 50 meV left. The size correction (after Kumagai and Oba) uses a static permittivity of 12 to 37 by axis.", "Spin–orbit coupling is left out, and could move a level in the 6p shell of Pb by half an eV or more, though hardly one in its 6s shell.", "Only the nearest neighbours are listed, so longer bonds may be left out.", "The remaining notes are on the crystal's structure and ground state.", "The ground state's two gaps alone don't show whether spin–orbit coupling has inverted the bands.", "Without spin–orbit coupling, the gap in r²SCAN+rVV10 of a compound of Pb, Bi or Po can be far wider than the real one, as it is in PbTe and Bi₂Te₃.", "With spin–orbit coupling a gap in r²SCAN+rVV10 is usually too narrow, unless the bands are inverted, so it needn't be nearer the real one than the gap without."], "caution": "Some of these results are doubtful; see the notes after them.", "values": {"host_band_gap_eV": 1.44, "stable_charges": [0, -1], "further_charges_may_be_stable": true, "transition_levels": [{"charges": "0/-1", "above_valence_band_eV": null, "below_conduction_band_eV": null}], "formation_energy_with_fermi_level_at_valence_band_top_eV": {"0": null, "-1": 0.79}, "formation_energy_with_fermi_level_in_mid_gap_eV": 0.07, "growth_for_these_energies": {"favours_the_defect": "most", "chemical_potentials_from_elements_at_0_K_eV": {"Pb": -1.34, "Bi": -1.1}, "in_equilibrium_with": ["the phases into which the crystal would decompose, in its place", "elemental Se", "solid Bi₂Se₃ from the Materials Project", "solid PbSe from the Materials Project"]}}, "structure": {"cell": {"a": 4.163, "c": 16.638}, "sites": [["Ca", "2d", "1/3", "2/3", 0.1027], ["Bi", "2c", 0, 0, 0.3227], ["Se", "1a", 0, 0, 0], ["Se", "2d", "1/3", "2/3", 0.4147], ["Se", "2d", "1/3", "2/3", 0.7955]], "relaxed_in": "r²SCAN+rVV10", "starting_structure": "a calculated one, made by putting other elements into a structure from the Materials Project or the Crystallography Open Database and relaxing it with the learned potential PET-OMat"}, "ground_state": {"method": "r²SCAN+rVV10", "program": "our DFT code", "energy_above_hull_meV_per_atom": 15, "magnetic_order": "none"}, "notes_on_the_results": {"notes": ["Aligned by the mean electrostatic potential, HSE06's valence-band top lies 0.20 eV below r²SCAN+rVV10's, and its conduction-band bottom 0.05 eV above r²SCAN+rVV10's, whose gap is 1.19 eV with the supercell's settings. These values leave out spin–orbit coupling, which narrows the ground state's gap by 0.69 eV. Unless it is said below, a deep level stays put while those edges move, so its depth changes by that edge's shift.", "The level (0/−1) isn't settled: at a charge of 0, the search for a trapped hole found only one that has at most a quarter of its orbital on any one atom, and whose depth this method can't give. It isn't known whether the defect can turn positive.", "At a charge of −1, it has 6 Se at 2.97 to 3.17 Å, where Bi had 6 Se at 2.85 to 3.11 Å.", "These energies put the crystal 15 meV per atom above its competing phases of other formulas, which is within the functional's error, so it is taken as level with them, which narrows the chemical potentials' range or fixes them.", "These further numbers aren't settled. A state at a charge of 0 isn't counted, since a carrier might trap itself more deeply. If it is counted, then by r²SCAN+rVV10's own states, at +1, 0 and −1, (0/−1) lies 0.02 eV inside the valence band. A carrier in a wide orbital is counted from its band edge there, and moves with it from r²SCAN to HSE06. The energy of a hole in a wide orbital depends on the cell. At its one k-point, the perfect crystal's highest filled level lies 0.20 eV below the valence-band top. At a charge of 0 the search for a trapped hole found one that is bound by 0.14 eV, but only 16% of it lies on its leading atom. The distortion that traps the hole costs 0.22 eV, so that its light would peak at 1.08 eV.", "These numbers aren't settled, and are only for information. With the Fermi level at the valence-band top, the formation energy came out at 0.78 eV or less at a charge of 0. A bound isn't a run's energy, but that of the next charge with a weakly bound carrier added.", "With the Fermi level at the valence-band top, the formation energy is 0.90 eV at a charge of +1. By these runs that charge is never stable, and in a larger cell the defect may not keep it.", "With the Fermi level less than 0.65 eV below the conduction-band bottom its energy is below zero, so it would form until it had pushed the Fermi level back."]}, "run_times": {"this_property": ["Our DFT code, r²SCAN single point, 2 runs (9 atoms): 6 s (36 k-points) and 13 s (225 k-points) on 4 vCPUs (AMD EPYC).", "Our DFT code, r²SCAN single point with band energies, 2 runs (9 atoms, 36 k-points): 7 s (bands at 5 k-points) and 18 s (bands at 59 k-points) on 4 vCPUs (AMD EPYC).", "Our DFT code, HSE06 single point (9 atoms, 98 k-points): 47 s on 16 vCPUs (AMD EPYC).", "Our DFT code, r²SCAN single point with band energies (9 atoms, 98 k-points, bands at 4 k-points): 9 s on 4 vCPUs (AMD EPYC).", "Our DFT code, r²SCAN DFPT Γ-point phonons, permittivity and Born charges with their ground state (9 atoms, 144 k-points, further k-points of its own for the field's response): 55 s on 16 vCPUs (AMD EPYC).", "pydefect, finite-size charge corrections, 15 runs: 2 to 4 s each on 4 vCPUs (AMD EPYC), summing to 42 s.", "Its runs, timed or not, include those on the perfect crystal, and any on an element, but not those behind its hull of competing phases."]}}